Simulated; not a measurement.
{"formula": "LaAm4O(BO3)3", "space_group": "Cm", "property": "magnetic ground state among collinear orders", "method": {"name": "r²SCAN", "program": "dft", "known_error": "On compounds of Ce, Yb and the actinides in our tests, it told rightly whether a magnet has a net moment or is an antiferromagnet in 29 of 41, and gave moments to 30 of 43 that have no magnetic order."}, "notes": ["The moments are spins alone, and a site's is that within a sphere whose radius is about 0.4 of its atom's shortest bond.", "A label such as Am1 counts that element's sites, in the structure's order.", "The values with spin–orbit coupling rest on a further run, with no atom moved and the spins started along c. All the others leave it out.", "The polarisation is averaged over about 0.1 eV.", "Nearly all the compounds of Am from which the hull is built are copies of like elements' compounds, so a missing competing phase is likelier than usual.", "A partly filled 5f shell has several states in r²SCAN, and a calculation can end in one that is up to 0.1 eV per atom above the lowest, with another gap and another ranking of the magnetic orders. In our tests against measurement, r²SCAN bound trivalent americium too weakly, by about 0.8 eV for each Am atom, and tetravalent by 0.4. So it can make americium divalent where it really isn't.", "The moments on americium are the spins alone, without the orbital moment. In trivalent americium, the usual kind, the orbital moment cancels the spin, so americium may really have no moment.", "r²SCAN can give a metal moments that are too large, or that the real one lacks, and can choose the wrong order."], "caution": "Some of these results are doubtful; see the notes after them.", "structure": {"cell": {"a": 8.454, "b": 16.447, "c": 3.85, "beta": 102.07}, "sites": [["La", "2a", -0.0028, 0, -0.0052], ["Am", "4b", 0.1331, 0.3918, 0.3242], ["Am", "4b", 0.2538, 0.1861, 0.6437], ["B", "2a", 0.3671, 0, 0.6936], ["B", "4b", 0.4467, 0.3086, 0.084], ["O", "2a", 0.2003, 0, 0.6062], ["O", "2a", 0.8319, 0, 0.4193], ["O", "4b", 0.0826, 0.1448, 0.0694], ["O", "4b", 0.2968, 0.3331, 0.896], ["O", "4b", 0.4508, 0.0731, 0.7391], ["O", "4b", 0.4639, 0.2384, 0.2828]], "relaxed_in": "r²SCAN", "starting_structure": "a guess, made by putting other elements into another crystal's structure, with its cell estimated from like compounds, by learned potentials and a fit to DFT's volumes"}, "values": {"magnetic_order": "ferromagnetic", "kind_of_order_is_decided_in_this_method": true, "net_moment_μB_per_formula_unit": 28.0, "magnetisation_T": 1.25, "site_moments_μB": {"La": 0.03, "Am1": 6.08, "Am2": 6.16}, "spin_polarisation_at_fermi_level_percent": 100, "whole_band_gap_of_the_insulating_spin_eV": 4.6, "with_spin_orbit": {"sizes_of_spin_moments_μB": {"Am": {"from": 5.86, "to": 5.97}}, "net_spin_moment_μB_per_formula_unit": 27.43}, "without_it_on_the_same_k_points": {"sizes_of_spin_moments_μB": {"Am": 6.12}, "net_spin_moment_μB_per_formula_unit": 28.0}, "list_of_orders": [{"order": "parallel spins", "energy_meV_per_magnetic_atom": 0}, {"order": "spins opposed in none of the Am1–Am1 pairs at 3.56 Å, none of the Am1–Am2 pairs at 3.67 Å, half of the Am1–Am1 pairs at 3.85 Å, half of the Am1–Am2 pairs at 3.88 Å, none of the Am2–Am2 pairs at 5.51 Å and none at 6.12 Å", "energy_meV_per_magnetic_atom": 6.6}, {"order": "spins opposed in none of the Am1–Am1 pairs at 3.56 Å, none of the Am1–Am2 pairs at 3.67 Å, none of the Am1–Am1 pairs at 3.85 Å, all of the Am1–Am2 pairs at 3.88 Å, all of the Am2–Am2 pairs at 5.51 Å and none at 6.12 Å", "energy_meV_per_magnetic_atom": 6.9}, {"order": "spins opposed in all of the Am1–Am1 pairs at 3.56 Å, none of the Am1–Am2 pairs at 3.67 Å, none of the Am1–Am1 pairs at 3.85 Å, all of the Am1–Am2 pairs at 3.88 Å, all of the Am2–Am2 pairs at 5.51 Å and all at 6.12 Å", "energy_meV_per_magnetic_atom": 25}]}, "ground_state": {"method": "r²SCAN", "program": "dft", "energy_above_hull_meV_per_atom": 60}, "notes_on_the_results": {"notes": ["By their coarse meshes of k-points, the list's energies can be several meV off.", "The pairs that O bridges at over 140° are Am–O–Am at 5.51 Å (151°) and 6.12 Å (163°).", "This is the lowest state found from 17 collinear starts. The list's distances and energies, per Am, are from rougher runs with fewer k-points, on the structure relaxed from parallel spins. With the full k-points, and relaxed only where that promised a gain, the best other state (spins opposed in none of the Am1–Am1 pairs at 3.56 Å, none of Am1–Am2 at 3.67 Å, none of Am1–Am1 at 3.85 Å, all of Am1–Am2 at 3.88 Å, all of Am2–Am2 at 5.51 Å and none at 6.12 Å) lies 6.9 meV per Am higher. The list leaves out further states, from +13.4 up.", "It is a half-metal, with its gap in the minority spin. r²SCAN puts the filled 5f levels of americium too high and the empty ones too low, which can close a gap, and then makes its magnetic order and spin polarisation unreliable. Such salts are usually insulators, so the real crystal may well have a gap.", "Spin–orbit coupling takes the ground state's density of states at the Fermi level from 0.06 to 0.30 per eV per atom."]}}